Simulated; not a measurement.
{"formula": "Cd3V2O8", "space_group": "Cmce", "property": "spin–orbit splittings at the band edges", "method": {"name": "r²SCAN with spin–orbit coupling", "program": "dft", "known_error": "In our tests on 11 semiconductors with no atom heavier than tellurium, r²SCAN's split-off energies were typically 5% under the measured ones (in Carrier and Wei, arXiv:cond-mat/0403409), while its gaps are usually too narrow, and its spin splittings have had only one test against measurement (Sakano et al., arXiv:1205.3005)."}, "notes": ["The bands, and so the gap, were made self-consistent with spin–orbit coupling, with no atom moved.", "The crystal has an inversion, which with time reversal keeps every level twofold, so no band's spins are split.", "Coordinates of k are in the reciprocal axes of the conventional cell.", "The remaining notes are on the crystal's structure and ground state.", "In our tests on thirteen oxides of pentavalent V, the gap in r²SCAN was from 13% narrower than the measured one to 30% wider, and more often wider."], "structure": {"cell": {"a": 6.55, "b": 12.08, "c": 8.766}, "sites": [["Cd", "4a", 0, 0, 0], ["Cd", "8e", 0.25, 0.1406, 0.25], ["V", "8f", 0, 0.1175, 0.6203], ["O", "8f", 0, 0.0012, 0.7461], ["O", "8f", 0, 0.238, 0.7239], ["O", "16g", 0.2127, 0.1168, 0.5099]], "relaxed_in": "r²SCAN", "starting_structure": "a calculated one from the Alexandria database"}, "values": {"r²SCAN_gap_without_the_coupling_eV": 3.15, "r²SCAN_gap_with_the_coupling_eV": 3.15, "valence_top_at": "zone-boundary point k = (0, 1, 0)", "conduction_bottom_at": "near k = (0.36, 0, 0)", "valence_spin_splitting_meV": 0, "valence_spin_splitting_coefficient_α_eV_Å": 0, "conduction_spin_splitting_meV": 0, "conduction_spin_splitting_coefficient_α_eV_Å": 0}, "ground_state": {"method": "r²SCAN", "program": "dft", "energy_above_hull_meV_per_atom": 1, "magnetic_order": "none"}, "notes_on_the_results": {"notes": ["Without the coupling, neither edge is a threefold level that lies clear of the other bands, so no split-off energy is given."]}, "run_times": {"this_property": ["r²SCAN+SOC single point with band energies (26 atoms, 36 k-points, with a search for the band edges over many further k-points): 41 s on 16 vCPUs (Intel Xeon)."]}}